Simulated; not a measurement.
{"formula": "RhSbO4", "space_group": "I4_1md", "property": "effective masses", "method": {"name": "r²SCAN without spin–orbit coupling or phonons, as the bare bands' conductivity masses, averaged over each edge's carriers at 300 K", "program": "The DFT code and BoltzTraP2 26.3.1"}, "notes": ["A carrier's mass is the harmonic mean over directions.", "The distance to the next band is the least at one k-point, among the states within 0.1 eV of the edge.", "Coordinates of k are in the reciprocal axes of the conventional cell."], "caution": "Some of these results are doubtful; see the notes after them.", "values": {"electron_mass_mₑ": 0.48, "electron_masses_by_direction_mₑ": {"in the ab plane": 0.42, "along c": 0.68}, "electron_density_of_states_mass_mₑ": 0.48, "effective_density_of_conduction_states_at_300_K_per_cm3": 8.4e+18, "conduction_bottom_at": "Γ", "distance_to_the_next_conduction_band_eV": 0.46, "hole_mass_mₑ": 3.5, "hole_masses_by_direction_mₑ": {"in the ab plane": 3.0, "along c": 4.9}, "hole_density_of_states_mass_mₑ": 4.9, "effective_density_of_valence_states_at_300_K_per_cm3": 2.8e+20, "valence_top_at": "near k = (0, 0, 0.6)", "distance_to_the_next_valence_band_eV": 0.25}, "structure": {"cell": {"a": 6.553, "c": 6.245}, "sites": [["Rh", "4a", 0, 0, 0], ["Sb", "4a", 0, 0, 0.4926], ["O", "8b", 0, 0.192, 0.7406], ["O", "8b", 0, 0.1924, 0.2511]], "relaxed_in": "r²SCAN", "starting_structure": "a calculated one from the Materials Project"}, "ground_state": {"method": "r²SCAN", "program": "dft", "energy_above_hull_meV_per_atom": 0, "magnetic_order": "none"}, "notes_on_the_results": {"notes": ["The gap of these bands, 0.74 eV, is well under HSE06's with spin–orbit coupling, 1.98, but HSE06 can overstate the gaps of such compounds, so either may be the nearer.", "The remaining notes are on the crystal's structure and ground state.", "An estimate puts this formula's other structure higher. It rests on a stored DFT result in the DFT code's r²SCAN+D4, shifted by a fit to the scale of the DFT code's r²SCAN. Only the shift depends on a structure that a learned potential relaxed.", "In our tests on compounds of Rh, Ir, Pd, Pt or Au with oxygen or a halogen, so narrow a gap in r²SCAN was typically 45 to 65% narrower than HSE06's, which may itself be too wide."], "on_the_method": {"known_error": "We have no test on bands as narrow as its holes', whose masses depend strongly on the functional, and whose real carriers often hop as small polarons."}}, "run_times": {"this_property": ["r²SCAN single point with band energies, 3 runs (12 atoms, 192 k-points): from 12 s (bands at 3 k-points) to 39 s (bands at 112 k-points) on 4 vCPUs (AMD EPYC), summing to 65 s.", "r²SCAN single point with band energies, 3 runs (12 atoms, 192 k-points): from 15 s (bands at 258 k-points) to 29 s (bands at 320 k-points) on 16 vCPUs (AMD EPYC), summing to 62 s.", "BoltzTraP2, band interpolation and Boltzmann transport (12 atoms, 4 bands, 392 irreducible k-points): 22 s on 4 vCPUs (AMD EPYC).", "Together these used 22 vCPU-minutes."]}}